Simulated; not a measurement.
{"formula": "CrO2", "space_group": "P4_2/mnm", "property": "relaxed structure and ground state", "method": {"name": "revPBE+D3", "program": "dft", "in_general": "The crystal is relaxed with density functional theory in a plane-wave PAW code, using revPBE+D3, with spin. That is revPBE, a GGA functional, with the D3(BJ) correction for dispersion forces. DFT starts from a learned potential's guess (PET-MAD or PET-OMat) where that lies near the starting structure, and from the starting structure too where the guess goes far. A few collinear magnetic orders are tried wherever a moment survives, and the relaxation keeps the starting symmetry unless such an order lowers it. All this is at 0 K, for perfectly ordered crystals, without zero-point energy, spin–orbit coupling or a Hubbard U.", "caveats": ["The ground state's runs didn't search the filling of the open d or f shell, so a state of lower energy, perhaps with a gap, may have been missed."]}, "values": {"volume_Å3_per_atom": 9.52, "density_g_per_cm3": 4.88, "formation_energy_eV_per_atom": -1.8, "band_gap_eV": 0.0, "magnetic_order": "ferromagnetic", "net_spin_moment_μB_per_formula_unit": 2.0, "largest_atomic_spin_moment_μB": 1.75}, "structure": {"cell": {"a": 4.424, "c": 2.919}, "sites": [["Cr", "2a", 0, 0, 0], ["O", "4f", 0.3031, 0.3031, 0]], "relaxed_in": "revPBE+D3", "starting_structure": "a measured one from the Crystallography Open Database", "before_relaxation": {"space_group": "P4_2/mnm", "cell": {"a": 4.421, "c": 2.917}, "sites": [["Cr", "2a", 0, 0, 0], ["O", "4f", 0.301, 0.301, 0]]}}, "measured": ["Measured at an unlisted temperature: a = 4.421 Å and c = 2.917 Å (Baur and Khan, Acta Crystallographica B, 1971; COD 9007540). The relaxed volume is 0.2% larger. In the measured cell, the relaxed fractional coordinates put every atom within 0.02 Å of its measured place."], "notes_on_the_results": {"notes": ["Relaxed CrO₂: space group P4_2/mnm, 6 atoms in the primitive cell, 9.52 Å³ per atom, 4.88 g/cm³", "Neighbours: Cr has 6 O (2 at 1.90 and 4 at 1.91 Å) [CrO₆ octahedron, angles 80 to 100°]. O has 3 Cr (1 at 1.90 and 2 at 1.91 Å). The shortest Cr–Cr distance is 2.92 Å.", "Formation energy: −1.800 eV per atom, from antiferromagnetic bcc Cr (space group Im-3m) and O₂ molecules.", "Magnetism: ferromagnetic, with a net moment of 2.00 μB per formula unit (μ₀M = 0.816 T). The moments within atomic spheres, whose radii are about 0.4 of each atom's shortest bond and so grow with it, are Cr 1.75, O −0.07 μB.", "This is the lowest state found from 16 collinear starts. On the structure relaxed from parallel spins, rougher runs with fewer k-points give the states these energies in meV per Cr, by the share of Cr–Cr pairs that are opposed: parallel, 0; none at 2.92 Å, 1/4 at 3.45 Å and half at 4.42 Å, +31; none at 2.92 Å, half at 3.45 Å and half at 4.42 Å, +58; half at 2.92 Å, 1/4 at 3.45 Å and none at 4.42 Å, +61; all at 2.92 Å, half at 3.45 Å and half at 4.42 Å, +136. With each relaxed and with the full k-points, the best other state lies 33 meV per Cr higher. The best other state turns over less often than the simplest orders do, as with two layers up and two down, or unevenly, as with one spin in four. The lowest of those simplest orders lies at +114 meV per Cr with the full k-points. The list leaves out further states, from +113 up.", "Band gap (revPBE+D3): none, so it is a metal. Its electrons could fill whole bands, but these overlap the next by at least 1.13 eV. The density of states at the Fermi level, averaged over about 0.1 eV, is 0.20 per eV per atom. Its spin polarisation is 100%, in favour of the majority spin. It is a half-metal: the minority spin has a gap of 1.74 eV, with the Fermi level 0.96 eV above the gap's lower edge."]}, "run_times": {"this_calculation": ["revPBE+D3 single point, 23 runs: from 1 s (6 atoms, 300 k-points, light settings) to 21 s (12 atoms, 160 k-points, spin-polarised, light settings) on 4 vCPUs, summing to 2.6 min.", "revPBE+D3 single point, 3 runs (spin-polarised): from 9 s (12 atoms, 780 k-points) to 21 s (24 atoms, 390 k-points) on 16 vCPUs (Intel Xeon), summing to 43 s.", "revPBE+D3 relaxation (6 atoms, 648 k-points, spin-polarised, 6 steps): 16 s on 4 vCPUs (AMD EPYC).", "revPBE+D3 relaxation, 3 runs (spin-polarised): from 22 s (24 atoms, 180 k-points, 4 steps) to 40 s (12 atoms, 350 k-points, 6 steps) on 16 vCPUs, summing to 96 s.", "revPBE+D3 single point with band energies, 3 runs (6 atoms, 1,536 k-points, spin-polarised): from 6 s (bands at 13 k-points) to 12 s (bands at 5 k-points) on 4 vCPUs (AMD EPYC), summing to 29 s.", "s-dftd3, D3 dispersion energies at several volumes (6 atoms): 2 s on 4 vCPUs (AMD EPYC).", "Together these used 51 vCPU-minutes."]}}